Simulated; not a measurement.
{"formula": "CaMgAuGa", "space_group": "Cmc2_1", "property": "orbital make-up of the electronic states", "method": {"name": "r²SCAN, with Löwdin's projections of the states", "program": "our DFT code", "known_error": "In our tests on 61 crystals, our DFT code and VASP agreed within 0.05 eV on a centre and 1 point on a share nine times in ten, but another choice of orbitals often changes a share by 10 to 60% of itself, and typically moves a centre by 0.1 eV, or by 0.3 for an early metal's d and 0.7 for a metal's p."}, "notes": ["Our DFT code projects the states on free atoms' orbitals, made orthogonal by Löwdin's method, and our own script averages over energy, so counts and shares are approximate.", "A shell's centre is the mean energy of the middle 80% of its filled states, over all its element's atoms, and its marks are the means around their 10% and 90% points. Its count includes its share of the bonds, so a formally empty shell has one too.", "Energies are from the Fermi level, and states are counted down to −12 eV, or −17 for Ga 4s and Ga 4p. A shell may have gaps between its marks, so its centre is a mean and needn't be a level. Weight in a distant band can pull a mark far out, and the centre too.", "Densities of states are of both spins, and are converged to about 5%, except beside narrow peaks and in dips. Those at the Fermi level are averaged over about 0.1 eV, so beside a steep edge they take in its tail.", "The rest of the states lies in shells that aren't named, such as most elements' outer s, or in no orbital, as between the atoms. Most metals' empty p shells aren't projected on, so their neighbours' counts and shares take in part of that weight.", "The empty d shell of Ca is projected on for the shares, and not for the counts.", "The d shell of Ca is wide enough to take in part of the neighbours' states, so its weight at the Fermi level can be too high.", "These states are calculated without spin–orbit coupling, which would split Au 5d."], "values": {"filled_shells": {"Au 5d": {"electrons_per_atom": 9.7, "centre_eV": -5.26, "lower_mark_eV": -5.8, "upper_mark_eV": -4.5}, "Ga 4s": {"electrons_per_atom": 1.6, "centre_eV": -6.2, "lower_mark_eV": -8.3, "upper_mark_eV": -2.2}, "Ga 4p": {"electrons_per_atom": 3.2, "centre_eV": -2.29, "lower_mark_eV": -5.6, "upper_mark_eV": -0.4}}, "states_at_the_fermi_level_per_eV_per_atom": 0.39, "mean_states_per_eV_per_atom_in_ranges_from_the_fermi_level": {"−1.5 to 0 eV": 0.42, "−0.3 to 0 eV": 0.43, "0 to 0.3 eV": 0.37, "0 to 1.5 eV": 0.3}, "shares_at_the_fermi_level_percent": {"Ga 4p": 37, "Ca 3d": 25, "Au 5d": 4, "Ga 4s": 2, "the rest": 32}, "states_at_the_fermi_level_per_eV_per_atom_of_its_element": {"Ca 3d": 0.39, "Au 5d": 0.063, "Ga 4s": 0.029, "Ga 4p": 0.58}}, "structure": {"cell": {"a": 4.444, "b": 10.262, "c": 7.5}, "sites": [["Ca", "4a", 0, 0.0691, 0], ["Mg", "4a", 0, 0.3559, 0.1814], ["Au", "4a", 0, 0.2182, 0.4895], ["Ga", "4a", 0, 0.3544, 0.794]], "relaxed_in": "r²SCAN", "starting_structure": "a calculated one from the Open Quantum Materials Database"}, "ground_state": {"method": "r²SCAN", "program": "our DFT code", "energy_above_hull_meV_per_atom": 49, "magnetic_order": "none"}, "notes_on_the_results": {"notes": ["Within 1.5 eV of the Fermi level the density of states, per eV and atom and averaged over about 0.1 eV, is highest (0.57) at −0.90 eV. It stays above half of that from −1.38 to +0.93 eV. Within 1.5 eV of the Fermi level it is lowest (0.13) at +1.45 eV."]}, "run_times": {"this_property": ["Our DFT code, r²SCAN single point with density of states, 2 runs (8 atoms, 405 k-points, 2,304-point k-mesh for the density of states): 42 to 50 s each on 16 vCPUs (AMD EPYC).", "Of these, the runs added for the analysis of the shells (methods run: r²SCAN) used 11 vCPU-minutes.", "Of these, the runs added for the analysis of the Fermi level (methods run: r²SCAN) used 13 vCPU-minutes.", "A calculation may also rest on runs that weren't added for it."]}}